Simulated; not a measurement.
{"formula": "AgPtPS2", "space_group": "Cmc2_1", "property": "electronic permittivity and Born charges", "method": {"name": "HSE06 perturbation theory, with the ions held, on the structure from r²SCAN", "program": "dft", "known_error": "In our tests of HSE06 on 19 crystals without moments, the electronic permittivity was typically 2% from the measured one, and at worst 35% too low."}, "notes": ["The indices and the reflectance, at normal incidence, hold well below the gap and above the vibrations, and the polarisability is by Clausius and Mossotti's relation. A single permittivity is a mean over directions, and the single index and the reflectance follow from the mean electronic permittivity. The principal indices are listed lowest first, and the birefringence is their spread.", "Tensors have x along a and y in the plane of a and b, and a Born tensor is that of the atom at its site's listed position, with a row for each direction of the field. An element's sites are numbered in the structure's order.", "The structure's stability wasn't tested in HSE06.", "The values leave out spin–orbit coupling.", "The remaining notes are on the crystal's structure and ground state.", "r²SCAN puts Cu's and Ag's filled d levels too high, so such a compound's gap is typically 0.6 to 1.1 eV too narrow, and can close."], "caution": "Some of these results are doubtful; see the notes after them.", "structure": {"cell": {"a": 3.687, "b": 17.321, "c": 5.755}, "sites": [["Ag", "4a", 0, 0.0349, 0], ["Pt", "4a", 0, 0.311, 0.0117], ["P", "4a", 0, 0.2682, 0.4057], ["S", "4a", 0, 0.1011, 0.6066], ["S", "4a", 0, 0.3645, 0.6268]], "relaxed_in": "r²SCAN", "starting_structure": "a calculated one, made by putting other elements into a structure from the Materials Project or the Crystallography Open Database and relaxing it with the learned potential PET-OMat"}, "values": {"electronic_permittivity": 11.6, "refractive_index": 3.41, "principal_refractive_indices": [3.243, 3.45, 3.53], "birefringence": 0.287, "reflectance_below_the_gap": 0.299, "electronic_polarisability_Å3_per_formula_unit": 17.1, "electronic_permittivity_tensor": [[12.5, 0, 0], [0, 10.5, 0], [0, 0, 11.9]], "born_charges_e": [{"site": "Ag", "mean": 1.18, "tensor": [[0.77, 0, 0], [0, 1.65, 0], [0, -0.12, 1.12]]}, {"site": "Pt", "mean": -1.03, "tensor": [[-0.18, 0, 0], [0, -1.63, -0.1], [0, -0.07, -1.29]]}, {"site": "P", "mean": 2.63, "tensor": [[2.49, 0, 0], [0, 2.4, 0.58], [0, 1.05, 3.0]]}, {"site": "S1", "mean": -1.31, "tensor": [[-2.39, 0, 0], [0, -1.02, 0.08], [0, 0.75, -0.51]]}, {"site": "S2", "mean": -1.47, "tensor": [[-0.68, 0, 0], [0, -1.4, 0], [0, 0.36, -2.32]]}]}, "ground_state": {"method": "r²SCAN", "program": "dft", "energy_above_hull_meV_per_atom": 10, "magnetic_order": "none"}, "notes_on_the_results": {"notes": ["Where the gap without exact exchange is narrow or closed, as it is here, HSE06's electronic permittivity can be far off."]}, "run_times": {"this_property": ["HSE06 single point (10 atoms, 48 k-points): 25 s on 16 vCPUs (AMD EPYC).", "HSE06 DFPT permittivity and Born charges with their ground state (10 atoms, 48 k-points, further k-points of its own for the field's response): 6.5 min on 16 vCPUs (AMD EPYC).", "Together these used 1.8 vCPU-hours."]}}